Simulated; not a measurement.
{"material": "amorphous Sr₀.₈Hf₀.₂O₁.₂ on InGaP₂", "family": "amorphous insulators on silicon, germanium and other cubic channels", "design": {"channel": "InGaP2", "host": "Sr", "guest": "Hf", "share": 0.2, "nitrogen": 0}, "what": "one periodic stack of amorphous Sr₀.₈Hf₀.₂O₁.₂ and InGaP₂(001), with two interfaces", "formula": "Ga24Hf12In24Sr48O84P40", "method": "A stack is periodic, with two abrupt interfaces on InGaP₂(001), and has no native oxide, interlayer, hydrogen or fixed charge. Both of the channel's faces end in Ga and In. The insulator has just enough extra anions to take the electrons of the faces' cut bonds. The channel is an unstrained, ordered cell of eight atoms, and not a random alloy. The insulator was melted and quenched between the faces by the learned potential PET-MAD, with every mass set to 25 u, under restraints that keep the channel whole, its back bonds free of anions, the anions apart and the film unpolarised. Then r²SCAN relaxed it for up to about eight steps at one k-point, with the channel's inner planes held, and lined up the two sides by the potentials at their atoms. The insulator's edges are medians over 6 cells of the glass alone, which PET-MAD quenched and r²SCAN relaxed. They are from PBE0 with 1/ε∞ of exact exchange, in one snapshot of PET-MAD's zero-point and 300 K vibrations. The channel's edges are HSE06's at r²SCAN's lattice, with the valence edge raised as spin–orbit coupling raises r²SCAN's. The code is our DFT code, but for the channel's lattice and spin–orbit shift and the glass's ε∞, which are VASP's.", "check_against_measurements": {"summary": "This method failed its check, against internal photoemission from one group on 12 channels and photoemission from seven groups on silicon. Between channels, a change in the insulator's conduction edge over the channel's valence edge was 0.68 eV off (root mean square), where 0.5 was allowed and predicting no change gives 0.70. A change of insulator was 0.69 eV off for electrons, against 0.64, and 0.87 for holes, against 0.92. Without silica, both were about twice as far off as predicting no change. Against internal photoemission, the conduction edges of insulators other than silica lay 0.5 eV too low on silicon, on average, and 0.5 eV too high on germanium. Barriers for holes were 0.7 eV too high on average, and Al₂O₃'s and HfO₂'s on silicon 0.9 to 2.3 eV too high. Nine of the alloy channels weren't compared, SiGe among them. The channel's gap, which the barrier for electrons subtracts, is unchecked, as are the density, the permittivity and the bonds.", "properties": {}}, "caveats": ["The potential feels no long-range field, and it sets where the ions near the interface end up, and so the interface's dipole. Melting eight pairs again in r²SCAN moved their mean barriers by up to 0.7 eV, and the standard errors leave that out.", "A stack has a gap if r²SCAN gives it over 0.3 eV at its one k-point. The others are averaged in, and the mean is unsound if they are the majority.", "By our own rule, a cell is partly crystallised if its cations' strongest Bragg peak is over half a perfect crystal's. Glassy ones have 0.15 to 0.4 of it, and some lie between.", "The hybrid's gaps of these glasses can miss those of real films by about 2 eV either way. Silica's is 9.9 eV against a measured 8.9 (Afanas'ev and Stesmans, 2000)."], "this_stack": {"electron_barrier_ev": 1.473, "hole_barrier_ev": 1.604, "r2scan_gap_at_one_k_point_ev": 1.832}, "mean_of_all_stacks": {"electron_barrier_ev": 1.341, "hole_barrier_ev": 1.735, "percent_with_a_gap": 100.0}, "partly_crystallised": false, "strongest_bragg_peak_of_the_cations": 0.28, "mean_atom_of_the_channel_faces": {"bonds_to_insulator_anions": 2.062, "bonds_to_insulator_cations": 0.0, "bonds_along_the_face": 0.0, "share_with_under_four_bonds": 0.0}, "largest_force_left_ev_angstrom": 0.273, "quench_ps": 13.8, "structure_from_learned_potential": {"lattice_angstrom": [[11.355, 0.0, 0.0], [0.0, 11.355, 0.0], [0.0, 0.0, 36.839]], "sites_fractional": [["Ga", 0.0022, 0.9979, 0.3796], ["In", 0.2274, 0.2211, 0.3872], ["Ga", 0.9914, 0.4935, 0.3826], ["In", 0.2158, 0.7224, 0.3902], ["Ga", 0.5246, 0.0308, 0.3898], ["In", 0.7617, 0.2632, 0.379], ["Ga", 0.5063, 0.5297, 0.3873], ["In", 0.7456, 0.7793, 0.3933], ["P", 0.1157, 0.3693, 0.3478], ["P", 0.3896, 0.1318, 0.3496], ["P", 0.1188, 0.8666, 0.3463], ["P", 0.3787, 0.6365, 0.3495], ["P", 0.609, 0.3872, 0.3485], ["P", 0.8903, 0.1294, 0.3437], ["P", 0.6113, 0.8845, 0.3497], ["P", 0.8772, 0.6366, 0.3511], ["Ga", 0.0035, 0.253, 0.3066], ["In", 0.2552, 0.0005, 0.3096], ["Ga", 0.9973, 0.7481, 0.3088], ["In", 0.2518, 0.5007, 0.3095], ["Ga", 0.5005, 0.2544, 0.309], ["In", 0.7485, 0.9996, 0.3085], ["Ga", 0.4994, 0.7561, 0.3097], ["In", 0.7521, 0.5071, 0.3096], ["P", 0.1144, 0.125, 0.2697], ["P", 0.3856, 0.375, 0.2697], ["P", 0.1144, 0.625, 0.2697], ["P", 0.3856, 0.875, 0.2697], ["P", 0.6144, 0.125, 0.2697], ["P", 0.8856, 0.375, 0.2697], ["P", 0.6144, 0.625, 0.2697], ["P", 0.8856, 0.875, 0.2697], ["Ga", 0.0, 0.0, 0.2312], ["In", 0.25, 0.25, 0.2312], ["Ga", 0.0, 0.5, 0.2312], ["In", 0.25, 0.75, 0.2312], ["Ga", 0.5, 0.0, 0.2312], ["In", 0.75, 0.25, 0.2312], ["Ga", 0.5, 0.5, 0.2312], ["In", 0.75, 0.75, 0.2312], ["P", 0.1144, 0.375, 0.1926], ["P", 0.3856, 0.125, 0.1926], ["P", 0.1144, 0.875, 0.1926], ["P", 0.3856, 0.625, 0.1926], ["P", 0.6144, 0.375, 0.1926], ["P", 0.8856, 0.125, 0.1926], ["P", 0.6144, 0.875, 0.1926], ["P", 0.8856, 0.625, 0.1926], ["Ga", 0.0, 0.25, 0.1541], ["In", 0.25, 0.0, 0.1541], ["Ga", 0.0, 0.75, 0.1541], ["In", 0.25, 0.5, 0.1541], ["Ga", 0.5, 0.25, 0.1541], ["In", 0.75, 0.0, 0.1541], ["Ga", 0.5, 0.75, 0.1541], ["In", 0.75, 0.5, 0.1541], ["P", 0.1144, 0.125, 0.1156], ["P", 0.3856, 0.375, 0.1156], ["P", 0.1144, 0.625, 0.1156], ["P", 0.3856, 0.875, 0.1156], ["P", 0.6144, 0.125, 0.1156], ["P", 0.8856, 0.375, 0.1156], ["P", 0.6144, 0.625, 0.1156], ["P", 0.8856, 0.875, 0.1156], ["Ga", 0.0025, 0.9963, 0.0782], ["In", 0.2504, 0.2507, 0.0768], ["Ga", 0.0074, 0.5006, 0.0763], ["In", 0.2544, 0.7453, 0.0737], ["Ga", 0.4977, 0.9941, 0.0757], ["In", 0.7546, 0.2444, 0.0797], ["Ga", 0.503, 0.4954, 0.0775], ["In", 0.7513, 0.747, 0.0767], ["P", 0.1267, 0.3809, 0.0351], ["P", 0.3793, 0.1205, 0.036], ["P", 0.1106, 0.8779, 0.0363], ["P", 0.3927, 0.6043, 0.0341], ["P", 0.6194, 0.364, 0.042], ["P", 0.8864, 0.1219, 0.0413], ["P", 0.6092, 0.8588, 0.0354], ["P", 0.8906, 0.6246, 0.0385], ["Ga", 0.9877, 0.2583, 0.0047], ["In", 0.1975, 0.0446, 0.9986], ["Ga", 0.9719, 0.7737, 0.9988], ["In", 0.3066, 0.4427, 0.9921], ["Ga", 0.5242, 0.2338, 0.0016], ["In", 0.7505, 0.9996, 0.004], ["Ga", 0.5384, 0.684, 0.9944], ["In", 0.7643, 0.4778, 0.0059], ["Sr", 0.8843, 0.4563, 0.7457], ["O", 0.2174, 0.556, 0.8425], ["O", 0.246, 0.4975, 0.9422], ["O", 0.6202, 0.1459, 0.4832], ["Sr", 0.2433, 0.7763, 0.5251], ["Sr", 0.0013, 0.7711, 0.4475], ["O", 0.4593, 0.3703, 0.8676], ["O", 0.574, 0.8824, 0.7449], ["Hf", 0.9073, 0.9611, 0.6695], ["O", 0.025, 0.6965, 0.9577], ["Hf", 0.035, 0.5661, 0.8421], ["O", 0.8762, 0.951, 0.8926], ["Sr", 0.5351, 0.4782, 0.9211], ["O", 0.4284, 0.1275, 0.8383], ["O", 0.059, 0.3512, 0.5862], ["O", 0.831, 0.9495, 0.6167], ["Sr", 0.166, 0.8622, 0.7587], ["O", 0.1627, 0.8326, 0.8818], ["O", 0.8749, 0.6313, 0.4815], ["O", 0.2522, 0.0548, 0.7391], ["Sr", 0.2965, 0.1954, 0.5479], ["Sr", 0.7283, 0.6999, 0.8299], ["Hf", 0.765, 0.2118, 0.6821], ["Sr", 0.0302, 0.4861, 0.9459], ["Sr", 0.9539, 0.2668, 0.8437], ["O", 0.9051, 0.158, 0.5667], ["Sr", 0.2451, 0.3708, 0.8852], ["O", 0.9807, 0.4581, 0.8044], ["O", 0.8435, 0.3928, 0.5359], ["O", 0.0777, 0.3745, 0.7202], ["O", 0.8077, 0.879, 0.8002], ["O", 0.6164, 0.114, 0.9811], ["O", 0.6994, 0.5915, 0.7344], ["O", 0.3859, 0.3825, 0.559], ["O", 0.9993, 0.1269, 0.7966], ["Sr", 0.4927, 0.5292, 0.5236], ["O", 0.4663, 0.7446, 0.9533], ["O", 0.3889, 0.4983, 0.7527], ["Sr", 0.4264, 0.5331, 0.819], ["O", 0.4336, 0.4714, 0.4273], ["Sr", 0.7752, 0.0263, 0.4495], ["O", 0.8887, 0.3858, 0.4092], ["O", 0.2211, 0.7692, 0.6987], ["O", 0.9558, 0.1361, 0.6675], ["O", 0.8268, 0.6369, 0.561], ["Sr", 0.176, 0.5245, 0.7552], ["Hf", 0.9335, 0.5597, 0.5261], ["O", 0.8616, 0.8764, 0.978], ["O", 0.0665, 0.656, 0.5418], ["Sr", 0.7859, 0.3468, 0.5981], ["Sr", 0.0676, 0.0894, 0.6077], ["Sr", 0.2438, 0.9813, 0.6773], ["O", 0.3369, 0.9925, 0.522], ["O", 0.6655, 0.217, 0.5584], ["O", 0.8179, 0.3839, 0.6629], ["O", 0.593, 0.4125, 0.8057], ["O", 0.0945, 0.5863, 0.4111], ["Sr", 0.5027, 0.0684, 0.7226], ["O", 0.0107, 0.9564, 0.4771], ["Sr", 0.738, 0.7702, 0.5146], ["Sr", 0.0335, 0.2528, 0.4523], ["O", 0.7926, 0.9758, 0.5313], ["Sr", 0.7253, 0.5941, 0.6719], ["O", 0.5914, 0.2387, 0.6882], ["O", 0.3057, 0.5842, 0.5069], ["O", 0.8734, 0.194, 0.4905], ["Sr", 0.3264, 0.6643, 0.6479], ["O", 0.7084, 0.8239, 0.4477], ["Sr", 0.5668, 0.3806, 0.7433], ["Hf", 0.5553, 0.2568, 0.8288], ["Hf", 0.2475, 0.7536, 0.8381], ["O", 0.0642, 0.8999, 0.6454], ["O", 0.4439, 0.3367, 0.9707], ["Hf", 0.9685, 0.0278, 0.5235], ["O", 0.0778, 0.1624, 0.9747], ["O", 0.0592, 0.4201, 0.5051], ["O", 0.5087, 0.9482, 0.9104], ["Sr", 0.4971, 0.1758, 0.6283], ["Sr", 0.4931, 0.2657, 0.4437], ["O", 0.0979, 0.7199, 0.8092], ["Sr", 0.0352, 0.4107, 0.6592], ["Sr", 0.0364, 0.1709, 0.7322], ["O", 0.0322, 0.443, 0.882], ["O", 0.3752, 0.7054, 0.8783], ["O", 0.9942, 0.908, 0.7161], ["O", 0.0974, 0.1656, 0.5186], ["Sr", 0.4757, 0.9286, 0.8023], ["O", 0.1005, 0.0954, 0.4075], ["O", 0.2514, 0.9283, 0.8202], ["O", 0.2587, 0.2579, 0.442], ["Sr", 0.8475, 0.7575, 0.9194], ["Sr", 0.4618, 0.9592, 0.9705], ["Hf", 0.0465, 0.7352, 0.6849], ["O", 0.0863, 0.6191, 0.6458], ["O", 0.644, 0.1401, 0.4046], ["Sr", 0.0484, 0.0339, 0.9201], ["Hf", 0.5213, 0.7763, 0.8958], ["Sr", 0.5388, 0.9778, 0.5141], ["O", 0.8186, 0.2472, 0.733], ["O", 0.5633, 0.1816, 0.7774], ["Sr", 0.7875, 0.8094, 0.74], ["O", 0.3051, 0.7264, 0.5881], ["O", 0.7215, 0.1692, 0.6269], ["Hf", 0.9963, 0.2952, 0.5396], ["Hf", 0.7446, 0.0595, 0.5827], ["O", 0.6202, 0.6306, 0.4062], ["O", 0.2798, 0.1112, 0.6079], ["O", 0.6346, 0.3953, 0.4849], ["O", 0.0544, 0.9367, 0.5588], ["Sr", 0.2385, 0.4892, 0.4568], ["O", 0.2519, 0.9674, 0.9504], ["Sr", 0.7474, 0.5142, 0.4438], ["O", 0.8602, 0.772, 0.6704], ["O", 0.3693, 0.7344, 0.7968], ["Sr", 0.2259, 0.1294, 0.8053], ["O", 0.448, 0.9947, 0.6598], ["O", 0.8962, 0.9056, 0.4047], ["O", 0.5893, 0.8434, 0.8499], ["O", 0.2304, 0.7898, 0.4423], ["O", 0.1458, 0.1681, 0.8736], ["O", 0.4507, 0.9852, 0.4316], ["O", 0.7541, 0.0213, 0.6938], ["Sr", 0.4897, 0.7663, 0.4453], ["Sr", 0.9814, 0.8927, 0.837], ["O", 0.8901, 0.3657, 0.9804], ["Sr", 0.2197, 0.5144, 0.5632], ["O", 0.0038, 0.6344, 0.7255], ["Sr", 0.7741, 0.0958, 0.7808], ["Sr", 0.2427, 0.0072, 0.4585], ["Sr", 0.9796, 0.7702, 0.5949], ["Sr", 0.4866, 0.6906, 0.7337], ["Sr", 0.6853, 0.0203, 0.8784], ["Sr", 0.3735, 0.928, 0.5911], ["Sr", 0.6231, 0.8842, 0.6526], ["Hf", 0.7169, 0.2613, 0.5094], ["O", 0.6468, 0.5804, 0.9751], ["O", 0.715, 0.194, 0.8426], ["O", 0.5358, 0.6901, 0.6659], ["O", 0.9122, 0.6784, 0.8605], ["O", 0.5831, 0.9871, 0.5844], ["O", 0.6478, 0.6565, 0.8956], ["Sr", 0.3123, 0.0202, 0.8832], ["O", 0.5339, 0.7555, 0.5079], ["Sr", 0.2351, 0.7348, 0.9353]]}, "structure_after_r2scan": {"lattice_angstrom": [[11.355, 0.0, 0.0], [0.0, 11.355, 0.0], [0.0, 0.0, 36.839]], "sites_fractional": [["Ga", 0.0017, 0.9965, 0.3795], ["In", 0.2242, 0.2183, 0.3878], ["Ga", 0.9903, 0.4918, 0.382], ["In", 0.2152, 0.7214, 0.3902], ["Ga", 0.5218, 0.0314, 0.3882], ["In", 0.7613, 0.2619, 0.3783], ["Ga", 0.5043, 0.527, 0.3864], ["In", 0.743, 0.7759, 0.3917], ["P", 0.115, 0.3673, 0.3475], ["P", 0.3873, 0.1342, 0.3489], ["P", 0.119, 0.8658, 0.3459], ["P", 0.377, 0.636, 0.3489], ["P", 0.6088, 0.3856, 0.3477], ["P", 0.8906, 0.1287, 0.3432], ["P", 0.6086, 0.8835, 0.3488], ["P", 0.8774, 0.6362, 0.3504], ["Ga", 0.0032, 0.2526, 0.3064], ["In", 0.2549, 0.0003, 0.3095], ["Ga", 0.9976, 0.748, 0.3085], ["In", 0.2508, 0.4996, 0.3096], ["Ga", 0.5004, 0.2541, 0.3086], ["In", 0.7479, 0.9987, 0.3086], ["Ga", 0.4983, 0.7546, 0.3094], ["In", 0.7517, 0.5061, 0.3094], ["P", 0.1144, 0.125, 0.2697], ["P", 0.3856, 0.375, 0.2697], ["P", 0.1144, 0.625, 0.2697], ["P", 0.3856, 0.875, 0.2697], ["P", 0.6144, 0.125, 0.2697], ["P", 0.8856, 0.375, 0.2697], ["P", 0.6144, 0.625, 0.2697], ["P", 0.8856, 0.875, 0.2697], ["Ga", 0.0, 0.0, 0.2312], ["In", 0.25, 0.25, 0.2312], ["Ga", 0.0, 0.5, 0.2312], ["In", 0.25, 0.75, 0.2312], ["Ga", 0.5, 0.0, 0.2312], ["In", 0.75, 0.25, 0.2312], ["Ga", 0.5, 0.5, 0.2312], ["In", 0.75, 0.75, 0.2312], ["P", 0.1144, 0.375, 0.1926], ["P", 0.3856, 0.125, 0.1926], ["P", 0.1144, 0.875, 0.1926], ["P", 0.3856, 0.625, 0.1926], ["P", 0.6144, 0.375, 0.1926], ["P", 0.8856, 0.125, 0.1926], ["P", 0.6144, 0.875, 0.1926], ["P", 0.8856, 0.625, 0.1926], ["Ga", 0.0, 0.25, 0.1541], ["In", 0.25, 0.0, 0.1541], ["Ga", 0.0, 0.75, 0.1541], ["In", 0.25, 0.5, 0.1541], ["Ga", 0.5, 0.25, 0.1541], ["In", 0.75, 0.0, 0.1541], ["Ga", 0.5, 0.75, 0.1541], ["In", 0.75, 0.5, 0.1541], ["P", 0.1144, 0.125, 0.1156], ["P", 0.3856, 0.375, 0.1156], ["P", 0.1144, 0.625, 0.1156], ["P", 0.3856, 0.875, 0.1156], ["P", 0.6144, 0.125, 0.1156], ["P", 0.8856, 0.375, 0.1156], ["P", 0.6144, 0.625, 0.1156], ["P", 0.8856, 0.875, 0.1156], ["Ga", 0.0028, 0.9971, 0.0772], ["In", 0.2495, 0.2508, 0.0764], ["Ga", 0.008, 0.5003, 0.0758], ["In", 0.2528, 0.7473, 0.0732], ["Ga", 0.4979, 0.9934, 0.0752], ["In", 0.755, 0.2439, 0.0793], ["Ga", 0.5023, 0.4967, 0.0775], ["In", 0.7519, 0.747, 0.0763], ["P", 0.1256, 0.38, 0.0347], ["P", 0.3786, 0.1203, 0.0363], ["P", 0.1117, 0.8809, 0.0348], ["P", 0.3917, 0.607, 0.0348], ["P", 0.6195, 0.3663, 0.0424], ["P", 0.8883, 0.1238, 0.0401], ["P", 0.6096, 0.8598, 0.0357], ["P", 0.8939, 0.6268, 0.038], ["Ga", 0.9897, 0.2573, 0.0018], ["In", 0.2019, 0.0459, 0.9957], ["Ga", 0.9712, 0.7775, 0.9972], ["In", 0.3047, 0.448, 0.9922], ["Ga", 0.521, 0.237, 0.0025], ["In", 0.7493, 0.0024, 0.0032], ["Ga", 0.5384, 0.6837, 0.9946], ["In", 0.7674, 0.4778, 0.0061], ["Sr", 0.8878, 0.4666, 0.7448], ["O", 0.2314, 0.576, 0.848], ["O", 0.2436, 0.503, 0.9427], ["O", 0.6176, 0.141, 0.4807], ["Sr", 0.2255, 0.7731, 0.5246], ["Sr", 0.994, 0.7649, 0.4456], ["O", 0.468, 0.3644, 0.8654], ["O", 0.5794, 0.8776, 0.7416], ["Hf", 0.896, 0.9693, 0.6697], ["O", 0.0267, 0.7056, 0.9557], ["Hf", 0.0521, 0.5757, 0.8406], ["O", 0.8932, 0.9579, 0.8902], ["Sr", 0.5508, 0.4615, 0.9222], ["O", 0.5072, 0.107, 0.8449], ["O", 0.0889, 0.3311, 0.583], ["O", 0.8265, 0.9532, 0.6163], ["Sr", 0.1541, 0.8755, 0.7562], ["O", 0.1606, 0.8485, 0.8782], ["O", 0.8719, 0.6235, 0.481], ["O", 0.2314, 0.0659, 0.7356], ["Sr", 0.2885, 0.2008, 0.5511], ["Sr", 0.7223, 0.6516, 0.8328], ["Hf", 0.7632, 0.2257, 0.6776], ["Sr", 0.0298, 0.4948, 0.9438], ["Sr", 0.9681, 0.2784, 0.841], ["O", 0.9056, 0.1475, 0.5651], ["Sr", 0.2541, 0.3783, 0.8859], ["O", 0.0095, 0.468, 0.8012], ["O", 0.8405, 0.3833, 0.5395], ["O", 0.0727, 0.3921, 0.7133], ["O", 0.7987, 0.9072, 0.7993], ["O", 0.6168, 0.1214, 0.9825], ["O", 0.6964, 0.5894, 0.7338], ["O", 0.3963, 0.3856, 0.5623], ["O", 0.0121, 0.1423, 0.7923], ["Sr", 0.4899, 0.5356, 0.5231], ["O", 0.4691, 0.7452, 0.9537], ["O", 0.3867, 0.4998, 0.7522], ["Sr", 0.4247, 0.5277, 0.8165], ["O", 0.4319, 0.4639, 0.4256], ["Sr", 0.7732, 0.0223, 0.4478], ["O", 0.8864, 0.3854, 0.4082], ["O", 0.2096, 0.7694, 0.6989], ["O", 0.949, 0.1433, 0.6648], ["O", 0.8131, 0.6259, 0.5599], ["Sr", 0.1725, 0.5379, 0.7491], ["Hf", 0.9258, 0.5493, 0.5259], ["O", 0.8543, 0.8735, 0.9779], ["O", 0.0567, 0.6436, 0.5437], ["Sr", 0.7229, 0.3703, 0.5938], ["Sr", 0.0634, 0.0804, 0.6071], ["Sr", 0.2463, 0.9851, 0.6758], ["O", 0.3332, 0.9929, 0.5237], ["O", 0.6569, 0.2081, 0.5545], ["O", 0.8072, 0.3932, 0.6554], ["O", 0.615, 0.432, 0.8073], ["O", 0.0936, 0.5844, 0.4103], ["Sr", 0.5293, 0.0703, 0.7207], ["O", 0.0077, 0.9447, 0.4769], ["Sr", 0.7373, 0.7667, 0.5133], ["Sr", 0.029, 0.2561, 0.4528], ["O", 0.787, 0.9717, 0.5302], ["Sr", 0.7214, 0.5973, 0.6712], ["O", 0.5908, 0.2517, 0.6859], ["O", 0.2999, 0.58, 0.5068], ["O", 0.868, 0.1874, 0.4881], ["Sr", 0.3189, 0.6646, 0.6479], ["O", 0.7113, 0.8171, 0.4464], ["Sr", 0.5738, 0.3897, 0.7428], ["Hf", 0.583, 0.2651, 0.8281], ["Hf", 0.2608, 0.7703, 0.8364], ["O", 0.055, 0.9, 0.6465], ["O", 0.439, 0.3372, 0.9714], ["Hf", 0.9639, 0.0202, 0.5226], ["O", 0.0813, 0.1625, 0.9718], ["O", 0.0464, 0.4123, 0.5041], ["O", 0.5527, 0.9423, 0.9132], ["Sr", 0.4895, 0.1697, 0.629], ["Sr", 0.4892, 0.2587, 0.4422], ["O", 0.1119, 0.728, 0.807], ["Sr", 0.0228, 0.4097, 0.6515], ["Sr", 0.0426, 0.1867, 0.7269], ["O", 0.0412, 0.4493, 0.8797], ["O", 0.3804, 0.7512, 0.8794], ["O", 0.9797, 0.918, 0.7163], ["O", 0.0922, 0.1586, 0.5168], ["Sr", 0.508, 0.9168, 0.8024], ["O", 0.0982, 0.0936, 0.4078], ["O", 0.2806, 0.9408, 0.8175], ["O", 0.2559, 0.2562, 0.4422], ["Sr", 0.8558, 0.7716, 0.917], ["Sr", 0.4718, 0.9613, 0.9695], ["Hf", 0.0343, 0.7435, 0.6841], ["O", 0.0659, 0.6236, 0.6456], ["O", 0.6429, 0.1385, 0.4029], ["Sr", 0.0747, 0.037, 0.9122], ["Hf", 0.539, 0.7742, 0.8976], ["Sr", 0.5382, 0.9812, 0.516], ["O", 0.8204, 0.2637, 0.7281], ["O", 0.571, 0.1988, 0.7769], ["Sr", 0.7888, 0.8073, 0.7421], ["O", 0.2958, 0.721, 0.5871], ["O", 0.7131, 0.1794, 0.6233], ["Hf", 0.9947, 0.2864, 0.541], ["Hf", 0.7412, 0.062, 0.5821], ["O", 0.6151, 0.6303, 0.4051], ["O", 0.2774, 0.1011, 0.6091], ["O", 0.6342, 0.3935, 0.484], ["O", 0.0493, 0.9258, 0.5575], ["Sr", 0.2384, 0.4867, 0.4552], ["O", 0.2665, 0.9747, 0.9475], ["Sr", 0.7424, 0.513, 0.4422], ["O", 0.8461, 0.7812, 0.6706], ["O", 0.3896, 0.7319, 0.7987], ["Sr", 0.2257, 0.1349, 0.8011], ["O", 0.4504, 0.994, 0.6617], ["O", 0.8939, 0.9032, 0.4028], ["O", 0.6136, 0.8214, 0.851], ["O", 0.2298, 0.7868, 0.4422], ["O", 0.1765, 0.178, 0.8684], ["O", 0.4461, 0.9881, 0.4298], ["O", 0.7425, 0.0365, 0.6911], ["Sr", 0.4872, 0.7719, 0.4445], ["Sr", 0.9737, 0.8833, 0.8349], ["O", 0.8921, 0.3681, 0.9788], ["Sr", 0.2216, 0.5124, 0.5639], ["O", 0.989, 0.6549, 0.7275], ["Sr", 0.7947, 0.1117, 0.7777], ["Sr", 0.2364, 0.0079, 0.4598], ["Sr", 0.9689, 0.7653, 0.5951], ["Sr", 0.4864, 0.69, 0.7331], ["Sr", 0.6987, 0.0189, 0.8698], ["Sr", 0.3702, 0.9216, 0.5888], ["Sr", 0.6204, 0.8787, 0.6511], ["Hf", 0.7141, 0.2559, 0.5068], ["O", 0.6436, 0.5753, 0.9766], ["O", 0.7482, 0.2147, 0.839], ["O", 0.5266, 0.6863, 0.6645], ["O", 0.9166, 0.6774, 0.8573], ["O", 0.5801, 0.985, 0.5856], ["O", 0.6484, 0.635, 0.8968], ["Sr", 0.3494, 0.0288, 0.88], ["O", 0.5327, 0.7578, 0.5069], ["Sr", 0.2394, 0.7446, 0.9316]]}, "definitions": "The barrier for holes is the channel's valence edge less the insulator's, and that for electrons is the insulator's conduction edge less the channel's. By our own rule, the glass's valence edge passes over one filled level for every 20 anions, which in oxides usually puts it 0.2 to 0.7 eV under the highest, and with nitrogen can put it further. Its conduction edge passes over up to as many empty levels that are spread over fewer than ten atoms.", "run_times": ["r²SCAN and HSE06 on the channel's crystal in our DFT code (8 atoms): 85 s on 16 vCPUs (Intel Xeon).", "melt, quench and vibrations of the glass with PET-MAD, 6 runs (99 atoms): 2,639 to 2,759 s each on 4 vCPUs (AMD EPYC).", "r²SCAN relaxation of the glass in our DFT code, 6 runs (99 atoms): 403 to 711 s each on 16 vCPUs (AMD EPYC).", "levels of the glass in our DFT code, once with HSE06 and twice with dielectric-dependent PBE0, 6 runs (99 atoms): 349 to 619 s each on 16 vCPUs (AMD EPYC).", "melt and quench of the insulator on the channel with PET-MAD, 10 runs (232 atoms): 530 to 2,420 s each on 16 vCPUs (AMD EPYC, Intel Xeon).", "r²SCAN relaxation of the stack in our DFT code, 10 runs (232 atoms): 257 to 887 s each on 16 vCPUs (AMD EPYC, Intel Xeon)."]}